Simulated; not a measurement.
{"formula": "ScAg8", "space_group": "I4/mmm", "property": "orbital make-up of the electronic states", "method": {"name": "r²SCAN, with Löwdin's projections of the states", "program": "our DFT code", "known_error": "In our tests on 61 crystals, our DFT code and VASP agreed within 0.05 eV on a centre and 1 point on a share nine times in ten, but another choice of orbitals often changes a share by 10 to 60% of itself, and typically moves a centre by 0.1 eV, or by 0.3 for an early metal's d and 0.7 for a metal's p."}, "notes": ["Our DFT code projects the states on free atoms' orbitals, made orthogonal by Löwdin's method, and our own script averages over energy, so counts and shares are approximate.", "A shell's centre is the mean energy of the middle 80% of its filled states, over all its element's atoms, and its marks are the means around their 10% and 90% points. Its count includes its share of the bonds, so a formally empty shell has one too.", "Energies are from the Fermi level, and states are counted down to −12 eV, or −17 for Sc 3d. A shell may have gaps between its marks, so its centre is a mean and needn't be a level. Weight in a distant band can pull a mark far out, and the centre too.", "Densities of states are of both spins, and are converged to about 5%, except beside narrow peaks and in dips. Those at the Fermi level are averaged over about 0.1 eV, so beside a steep edge they take in its tail.", "The d shell of Sc is wide enough to take in part of the neighbours' states, so its weight in the filled states and at the Fermi level can be too high."], "caution": "Some of these results are doubtful; see the notes after them.", "values": {"filled_shells": {"Sc 3d": {"electrons_per_atom": 1.8, "centre_eV": -2.45, "lower_mark_eV": -6.0, "upper_mark_eV": -0.2}, "Ag 4d": {"electrons_per_atom": 9.8, "centre_eV": -4.98, "lower_mark_eV": -6.3, "upper_mark_eV": -3.7}}, "states_at_the_fermi_level_per_eV_per_atom": 0.4, "mean_states_per_eV_per_atom_in_ranges_from_the_fermi_level": {"−1.5 to 0 eV": 0.29, "−0.3 to 0 eV": 0.38, "0 to 0.3 eV": 0.5, "0 to 1.5 eV": 0.55}, "shares_at_the_fermi_level_percent": {"Sc 3d": 33, "Ag 4d": 11, "the rest": 55}, "states_at_the_fermi_level_per_eV_per_atom_of_its_element": {"Sc 3d": 1.22, "Ag 4d": 0.051}}, "structure": {"cell": {"a": 8.754, "c": 4.161}, "sites": [["Sc", "2a", 0, 0, 0], ["Ag", "8h", 0.3324, 0.3324, 0], ["Ag", "8i", 0.3341, 0, 0]], "relaxed_in": "r²SCAN", "starting_structure": "a calculated one from the Alexandria database"}, "ground_state": {"method": "r²SCAN", "program": "our DFT code", "energy_above_hull_meV_per_atom": 56, "magnetic_order": "none"}, "notes_on_the_results": {"notes": ["Within 1.5 eV of the Fermi level the density of states, per eV and atom and averaged over about 0.1 eV, is highest (0.87) at +0.95 eV. It stays above half of that from +0.03 to +1.18 eV. Within 1.5 eV of the Fermi level it is lowest (0.20) at −1.00 eV.", "The rest of the states lies in shells that aren't named, such as most elements' outer s, or in no orbital, as between the atoms. At the Fermi level it is so large that the named shells are a poor description. Most metals' empty p shells aren't projected on, so their neighbours' counts and shares take in part of that weight."]}, "run_times": {"this_property": ["Our DFT code, r²SCAN single point with density of states (9 atoms, 10×10×10 k-mesh, 18×18×18 k-mesh for the density of states): 45 s on 16 vCPUs (Intel Xeon)."]}}